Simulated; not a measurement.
{"formula": "ThReB4", "space_group": "Cmmm", "property": "Seebeck coefficient against doping and temperature", "of": {"carriers": "holes"}, "method": {"name": "Boltzmann equation at a constant relaxation time, on r²SCAN's bands with spin–orbit coupling", "program": "The DFT code and BoltzTraP2 26.3.1", "known_error": "In our tests on six undoped semimetals at 300 K, it had the wrong sign in four, and missed the measured coefficients by 9 to 177 μV/K. In later tests with the DFT code on ScAs and WSi₂, whose bands overlap by over 1 eV, it had the right signs, and missed their small coefficients by up to 7 μV/K. Our only test on a doped crystal whose bands overlap by over 0.1 eV in r²SCAN was Cu₃SbSe₄, which is really a semiconductor, and there it missed measured coefficients by up to 340 μV/K."}, "notes": ["Each mass is that of one parabolic band with as many holes and the same conductivity or Seebeck coefficient. Those are of the holes alone, and count the undoped crystal's own among them.", "The values without an axis are for grains of all orientations side by side.", "While one sign of carrier conducts, the coefficient depends on how the relaxation time changes with energy, and not on its length. The second set of values has scattering in proportion to the density of states, which in doped crystals missed measurements by more, nearly always falling short, and sometimes had the wrong sign. Among undoped semimetals it had the measured sign in CoSi, NbP, NbAs, TaAs and ScAs, but on r²SCAN's bands not in Fe₂VAl.", "Doping only moves the Fermi level in the static crystal's bands, which is crude at 10²¹ per cm³. Phonon drag and polarons are left out, and whether the crystal can be so doped or so heated isn't calculated."], "caution": "Some of these results are doubtful; see the notes after them.", "values": {"net_doping_per_cm3": [1e+18, 1e+19, 1e+20, 1e+21], "seebeck_coefficient_microvolt_per_K": {"300 K": [-7, -7, -7, -8], "600 K": [-10, -10, -11, -12], "900 K": [-13, -13, -13, -14]}, "seebeck_coefficient_with_scattering_by_density_of_states_microvolt_per_K": {"300 K": [-12, -12, -12, -12], "600 K": [-19, -19, -19, -18], "900 K": [-22, -22, -23, -24]}, "seebeck_coefficient_by_axis_microvolt_per_K": {"a": {"300 K": [-10, -10, -10, -15], "600 K": [-17, -17, -18, -22], "900 K": [-21, -21, -21, -25]}, "b": {"300 K": [2, 2, 2, 2], "600 K": [5, 5, 4, 4], "900 K": [5, 5, 5, 5]}, "c": {"300 K": [-9, -9, -9, -7], "600 K": [-12, -12, -12, -12], "900 K": [-15, -15, -15, -16]}}, "conductivity_over_relaxation_time_1e18_per_ohm_m_s": {"300 K": [170, 170, 170, 160], "600 K": [170, 170, 170, 160], "900 K": [170, 170, 170, 160]}, "conductivity_over_relaxation_time_by_axis_1e18_per_ohm_m_s": {"a": {"300 K": [230, 220, 220, 210], "600 K": [220, 220, 220, 200], "900 K": [220, 220, 210, 200]}, "b": {"300 K": [120, 120, 120, 120], "600 K": [120, 120, 120, 120], "900 K": [120, 120, 120, 120]}, "c": {"300 K": [160, 160, 160, 150], "600 K": [160, 160, 160, 160], "900 K": [160, 160, 160, 160]}}, "undoped_seebeck_coefficient_microvolt_per_K": {"300 K": -7, "600 K": -10, "900 K": -13}, "undoped_seebeck_coefficient_with_scattering_by_density_of_states_microvolt_per_K": {"300 K": -12, "600 K": -19, "900 K": -22}, "undoped_seebeck_coefficient_by_axis_microvolt_per_K": {"a": {"300 K": -10, "600 K": -17, "900 K": -21}, "b": {"300 K": 2, "600 K": 5, "900 K": 5}, "c": {"300 K": -9, "600 K": -12, "900 K": -15}}, "undoped_conductivity_over_relaxation_time_1e18_per_ohm_m_s": {"300 K": 170, "600 K": 170, "900 K": 170}, "undoped_conductivity_over_relaxation_time_by_axis_1e18_per_ohm_m_s": {"a": {"300 K": 230, "600 K": 220, "900 K": 220}, "b": {"300 K": 120, "600 K": 120, "900 K": 120}, "c": {"300 K": 160, "600 K": 160, "900 K": 160}}, "undoped_carriers_of_each_sign_per_cm3": {"300 K": 1.8e+21, "600 K": 1.9e+21, "900 K": 2e+21}, "fermi_level_below_the_valence_band_top_eV": {"300 K": [0.56, 0.56, 0.56, 0.61], "600 K": [0.56, 0.56, 0.56, 0.61], "900 K": [0.55, 0.55, 0.56, 0.6]}, "conductivity_mass_in_electron_masses": {"300 K": [0.7, 0.7, 0.7, 0.78], "600 K": [0.72, 0.72, 0.72, 0.8], "900 K": [0.76, 0.76, 0.77, 0.85]}, "seebeck_mass_in_electron_masses": {"300 K": [1.0, 1.0, 1.0, 1.1], "600 K": [1.0, 1.0, 1.0, 1.1], "900 K": [1.0, 1.0, 1.0, 1.1]}, "overlap_of_these_bands_eV": 0.87}, "structure": {"cell": {"a": 7.479, "b": 9.57, "c": 3.739}, "sites": [["Th", "4i", 0, 0.1985, 0], ["Re", "4g", 0.3182, 0, 0], ["B", "4h", 0.1307, 0, 0.5], ["B", "4j", 0, 0.411, 0.5], ["B", "8q", 0.2186, 0.345, 0.5]], "relaxed_in": "r²SCAN", "starting_structure": "a calculated one from the Materials Project"}, "ground_state": {"method": "r²SCAN", "program": "dft", "energy_above_hull_meV_per_atom": 0, "magnetic_order": "none"}, "notes_on_the_results": {"notes": ["The undoped crystal's own electrons and holes change the coefficient by 10 μV/K or more up to 10²¹ per cm³ at 300 K, up to 10²¹ at 600 K and up to 10²¹ at 900 K, and the second set's often at heavier doping and lower temperature too. Those values, of which some even have their sign reversed, hang on the overlap, and on giving electrons and holes the same relaxation time. r²SCAN can close a real gap. HSE06 gives these bands no gap.", "The bands have an overlap of 0.87 eV, against an overlap of 0.87 eV without spin–orbit coupling. A narrow gap or an overlap can change much with the method, and these results with it. r²SCAN puts empty f bands too low and filled ones too high, so these results would be unreliable if the narrow f bands of Th lay near a band edge, which this calculation doesn't tell.", "Within 0.3 eV of their top, the valence bands have maxima at a point near k = (0, 0, 0.15) (2 valleys). Here k is in the reciprocal axes of the conventional cell. Valleys with a barrier of under 15 meV between them count as one.", "BoltzTraP2 interpolated the bands from 834 k-points that symmetry leaves distinct, and misses further points in and around the overlap by about 3 meV.", "If the real crystal has a gap, even HSE06 may leave it too narrow or closed, since the structure was relaxed without one, which can move the bonds that set it.", "The undoped values hang on the overlap, and the coefficient above all on the assumption that electrons and holes have the same relaxation time.", "No doping that was calculated gives the coefficient the carriers' own sign, so they have no power factor."]}, "run_times": {"this_property": ["r²SCAN+SOC single point with band energies, 4 runs (12 atoms, 384 k-points): from 11 s (bands at 60 k-points) to 35 s (bands at 281 k-points) on 16 vCPUs (AMD EPYC), summing to 1.7 min.", "BoltzTraP2, band interpolation and Boltzmann transport (12 atoms, 8 bands, 834 irreducible k-points): 29 s on 4 vCPUs (Intel Xeon).", "BoltzTraP2, band interpolation and search for valleys (12 atoms, 8 bands, 834 irreducible k-points): 24 s on 4 vCPUs (Intel Xeon).", "Together these used 30 vCPU-minutes."]}}